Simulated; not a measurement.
{"formula": "CaLaIr4", "space_group": "F-43m", "property": "Bader charges", "method": {"name": "r²SCAN, with Bader's analysis of the density", "program": "our DFT code", "known_error": "In our tests on over 100 crystals, our DFT code's and VASP's mean charges of an element differed by 0.01 e in the median, and by about 0.3 e at most, in perchlorates, where our DFT code's match a calculation with all the electrons."}, "notes": ["A Bader charge is not an oxidation state: in a salt it's usually smaller, and in an alloy it also counts how the atoms share the space.", "Our own script averages the atoms' charges, and gives any maximum of the density on a bond between two like atoms of a non-metal or metalloid to those atoms.", "Electrons between the atoms, as in an electride, count as an atom's unless the density has a maximum there.", "The values leave out spin–orbit coupling."], "values": {"mean_charges_e": {"Ca": 1.37, "La": 1.52, "Ir": -0.72}, "mean_basin_volumes_Å3": {"Ca": 12.1, "La": 18.9, "Ir": 20.0}}, "structure": {"cell": {"a": 7.628}, "sites": [["Ca", "4a", 0, 0, 0], ["La", "4c", 0.25, 0.25, 0.25], ["Ir", "16e", 0.6253, 0.6253, 0.6253]], "relaxed_in": "r²SCAN", "starting_structure": "a calculated one from the Alexandria database"}, "ground_state": {"method": "r²SCAN", "program": "our DFT code", "energy_above_hull_meV_per_atom": 8, "magnetic_order": "none"}, "run_times": {"this_property": ["Our DFT code, r²SCAN single point with Bader charges (6 atoms, 9×9×9 k-mesh): 11 s on 4 vCPUs (AMD EPYC)."]}}